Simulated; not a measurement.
{"formula": "Mg3Hf2In3", "space_group": "Pmmm", "property": "electric field gradients and quadrupole couplings", "method": {"name": "r²SCAN", "program": "dft", "known_error": "In our tests on 74 crystals, 83 quadrupole couplings of various elements lay typically 10% from the measured ones, and within 25% four times in five, though small ones can be far off."}, "notes": ["The gradients are for atoms at rest. Vzz is the tensor's principal value of largest size. A coupling is the size of eQVzz/h, for the isotope's tabulated quadrupole moment Q (Stone, IAEA, INDC(NDS)-0833, 2021). A site's number counts its element's sites in the structure's order.", "Spin–orbit coupling is left out, which can move the gradients at and beside Hf and In. In our tests it moved some heavy elements' by next to nothing, and Bi's in Bi₂Se₃ by over half."], "caution": "Some of these results are doubtful; see the notes after them.", "structure": {"cell": {"a": 4.392, "b": 4.45, "c": 8.616}, "sites": [["Mg", "1a", 0, 0, 0], ["Mg", "2s", 0.5, 0, 0.246], ["Hf", "2r", 0, 0.5, 0.2542], ["In", "1c", 0, 0, 0.5], ["In", "1f", 0.5, 0.5, 0], ["In", "1h", 0.5, 0.5, 0.5]], "relaxed_in": "r²SCAN", "starting_structure": "a calculated one from the Alexandria database"}, "values": {"sites": {"Mg1": {"Vzz_1e21_V_per_m2": 1.53, "asymmetry": 0.98, "isotope": "25Mg", "quadrupole_coupling_size_MHz": 7.35, "highest_NQR_line_MHz": 1.95}, "Mg2": {"Vzz_1e21_V_per_m2": 1.57, "asymmetry": 0.3, "isotope": "25Mg", "quadrupole_coupling_size_MHz": 7.56, "highest_NQR_line_MHz": 2.23}, "Hf": {"Vzz_1e21_V_per_m2": -0.75, "asymmetry": 0.15, "isotope": "177Hf", "quadrupole_coupling_size_MHz": 61.3, "highest_NQR_line_MHz": 13.1}, "In1": {"Vzz_1e21_V_per_m2": 14.4, "asymmetry": 0.43, "Vzz_axis": "along a", "isotope": "115In", "quadrupole_coupling_size_MHz": 268, "highest_NQR_line_MHz": 44.0}, "In2": {"Vzz_1e21_V_per_m2": 11.3, "asymmetry": 0.15, "Vzz_axis": "along b", "isotope": "115In", "quadrupole_coupling_size_MHz": 211, "highest_NQR_line_MHz": 35.1}, "In3": {"Vzz_1e21_V_per_m2": 15.6, "asymmetry": 0.76, "Vzz_axis": "along b", "isotope": "115In", "quadrupole_coupling_size_MHz": 291, "highest_NQR_line_MHz": 46.1}}}, "ground_state": {"method": "r²SCAN", "program": "dft", "energy_above_hull_meV_per_atom": 5, "magnetic_order": "none"}, "notes_on_the_results": {"notes": ["By Löwdin's projections, In1's p orbital along the axis of Vzz holds 0.73 electrons, and the two across it 0.94 each on average; In2's p orbital along the axis of Vzz holds 1.01 electrons, and the two across it 1.07 each on average; In3's p orbital along the axis of Vzz holds 0.72 electrons, and the two across it 0.93 each on average. These counts move charge from anions to cations, so they compare only between sites with like neighbours, and to about 0.03 electron. In our tests such counts followed large changes of a gradient, but not always those of about 10%.", "At Mg1, Mg2 and Hf, a coarser mesh of k-points may change the gradient by up to a quarter, or by 0.04 × 10²¹ V/m² where it is small.", "Where the asymmetry is near 1, Vzz's sign and axis say little."]}, "run_times": {"this_property": ["r²SCAN single point with electric field gradients, 2 runs (8 atoms): 15 s (1,188 k-points) and 22 s (2,352 k-points) on 16 vCPUs (AMD EPYC).", "r²SCAN single point (8 atoms, 512 k-points): 36 s on 4 vCPUs (AMD EPYC).", "Together these used 12 vCPU-minutes."]}}